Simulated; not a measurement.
{"formula": "Ba2Ge2Te5", "space_group": "Pna2_1", "property": "surface energy and band edges", "of": {"face": "(1 0 0)", "termination": "Te, with Ge at 0.24 Å and Te at 0.68 Å beneath it as cut"}, "method": {"name": "r²SCAN+rVV10 on a slab, with HSE06 for the band edges that are marked so", "program": "dft", "known_error": "In our tests on ten faces, ionisation energies were on average 0.4 eV off in HSE06 and 0.8 in r²SCAN, and up to 1.1 and 1.7 too low (MgO), and seven faces' affinities 0.3 and 0.4 eV off on average, and up to 0.9 and 1.2; the surface energy is untested."}, "notes": ["The cut parts a slightly buckled plane of atoms, and a face that ends in the whole plane can have very different values.", "The cut breaks 8.7 Ba–Te (3.52 to 4.00 Å), 6.5 Ge–Te (2.61 to 2.63 Å) and 2.2 Ge–Ge (2.47 Å) bonds per nm², for the two new faces together.", "The slab is bare and stoichiometric. A learned potential (PET-OMat) chose its cut and starting positions, from which r²SCAN+rVV10 relaxed it, with its middle held. A reconstruction may have been missed.", "The values leave out spin–orbit coupling.", "The remaining notes are on the crystal's structure and ground state.", "Without spin–orbit coupling, a narrow gap in r²SCAN+rVV10 of a compound of Sb, Te, Hg or Tl can be too wide as well as too narrow."], "caution": "Some of these results are doubtful; see the notes after them.", "values": {"surface_energy_J_per_m2": 0.58, "ionisation_energy_eV": 5.04, "electron_affinity_eV": 4.07, "ionisation_energy_hse06_eV": 5.24, "electron_affinity_hse06_eV": 3.89, "gap_at_face_eV": 0.97, "tensile_surface_stress_averaged_over_directions_N_per_m": 0.9, "outer_atoms_move_out_from_slab_middle_A": {"Te": 0.16}}, "structure": {"cell": {"a": 13.426, "b": 9.211, "c": 9.993}, "sites": [["Ba", "4a", 0.1658, 0.1044, 0], ["Ba", "4a", 0.181, 0.0613, 0.4829], ["Ge", "4a", 0.0223, 0.3213, 0.6901], ["Ge", "4a", 0.0634, 0.5246, 0.3563], ["Te", "4a", 0.0044, 0.9545, 0.2382], ["Te", "4a", 0.0551, 0.6774, 0.9483], ["Te", "4a", 0.0811, 0.7013, 0.5549], ["Te", "4a", 0.2116, 0.3766, 0.2624], ["Te", "4a", 0.2151, 0.3441, 0.7178]], "relaxed_in": "r²SCAN+rVV10", "starting_structure": "a calculated one from the Materials Project", "slab": {"atoms": 72, "thickness_A": 26.9, "surface_cell": {"a": 9.21, "b": 9.99, "gamma": 90.0}}}, "ground_state": {"method": "r²SCAN+rVV10", "program": "dft", "energy_above_hull_meV_per_atom": 0, "magnetic_order": "none"}, "notes_on_the_results": {"notes": ["Relaxing forms new Ge–Te bonds of 2.74 Å in place of severed ones.", "It moves Te atoms by up to 2.0 Å, so the values are of a face that has rearranged, and may no longer end as it was cut.", "Another cut of this face gives 0.5 J/m²."]}, "run_times": {"this_property": ["The learned potential PET-OMat, first guess at the structure, which DFT may not use (36 atoms): 12 s on 4 vCPUs (AMD EPYC).", "The learned potential PET-OMat, screening and relaxations of candidate slabs, 5 runs: from 60 s (at most 128 atoms, 1 face) to 5.3 min (at most 128 atoms, 13 faces) on 16 vCPUs, summing to 11 min.", "r²SCAN+rVV10 relaxation in a fixed cell, 11 runs (cell with vacuum): from 47 s (36 atoms, 4 k-points, 7 steps) to 16 min (108 atoms, 12 k-points, 9 steps) on 16 vCPUs, summing to 41 min.", "r²SCAN+rVV10 single point, 23 runs: from 15 s (36 atoms, 4 k-points, cell with vacuum) to 6.6 min (108 atoms, 30 k-points, cell with vacuum) on 16 vCPUs, summing to 39 min.", "r²SCAN+rVV10 single point, 2 runs (108 atoms, 30 k-points, cell with vacuum): 7.0 to 8.8 min each on 32 vCPUs (AMD EPYC).", "r²SCAN+rVV10 single point with band energies, 6 runs: from 12 s (36 atoms, 8 k-points, bands at 1 k-point) to 12 min (108 atoms, 6 k-points, bands at 12 k-points, cell with vacuum) on 16 vCPUs, summing to 30 min.", "HSE06 single point with band energies (36 atoms, 4 k-points, bands at 3 k-points): 50 s on 32 vCPUs (AMD EPYC).", "HSE06 single point, 5 runs (cell with vacuum): from 1.7 min (36 atoms, 4 k-points) to 17 min (72 atoms, 6 k-points) on 16 vCPUs, summing to 33 min.", "Together these used 50 vCPU-hours.", "These runs were for 6 cuts of its faces together."]}}